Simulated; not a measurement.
{"material": "amorphous Ge₄₂Sb₂₃Se₃₅", "nominal_atomic_percent": {"Ge": 42.0, "Sb": 23.0, "Se": 35.0}, "how_its_cells_were_made": "A learned potential (a NEP) cooled 6 melts of about 100 atoms (starting temperature 1200 K) at 0.7 K/ps, under 0.3 GPa, and another, PET-MAD, annealed them. VASP, in r²SCAN+rVV10 without spin, then relaxed each glass's atoms and volume at 0 K. The melts were cooled under a load, which was chosen to bring six trial glasses near their measured densities. So fast a quench leaves more disorder than a real glass has, and the composition may really crystallise or unmix.", "cell": "Number 2 of 6. One cell's values scatter about the glass's.", "atoms_in_the_cell": {"Ge": 43, "Sb": 24, "Se": 36}, "structure": {"method": "A learned potential's quench, last relaxed in r²SCAN+rVV10 by our DFT code.", "cubic_cell_side_angstrom": 14.124, "positions_angstrom": {"Ge": [[5.05, 2.65, 3.99], [5.12, 12.12, 8.19], [8.64, 2.68, 13.89], [8.73, 2.27, 3.5], [13.62, 13.32, 4.37], [13.52, 2.58, 7.43], [12.5, 8.65, 11.52], [2.04, 5.37, 0.55], [8.1, 0.57, 9.64], [4.22, 13.65, 1.76], [9.58, 9.85, 3.43], [12.79, 4.38, 5.94], [6.77, 0.37, 5.77], [12.71, 4.8, 10.29], [12.37, 10.11, 5.54], [0.54, 5.91, 5.64], [10.63, 11.35, 1.58], [0.44, 13.28, 8.19], [6.52, 0.54, 1.77], [3.49, 2.76, 13.98], [13.45, 2.74, 2.07], [11.92, 3.38, 3.89], [1.6, 0.06, 10.21], [12.5, 9.71, 1.35], [5.61, 8.44, 4.52], [12.56, 2.82, 11.95], [3.62, 12.82, 6.31], [9.7, 11.01, 7.82], [6.43, 7.93, 7.72], [12.48, 3.82, 0.1], [13.76, 6.52, 11.76], [12.22, 6.68, 8.37], [6.58, 8.8, 1.09], [4.06, 13.27, 13.36], [10.22, 4.48, 0.79], [0.47, 0.68, 6.3], [11.32, 8.52, 13.64], [4.56, 9.79, 12.8], [10.6, 12.69, 12.59], [12.75, 12.68, 11.41], [9.85, 2.23, 7.08], [8.92, 3.92, 10.78], [2.5, 12.33, 11.62]], "Sb": [[9.33, 6.71, 13.7], [3.86, 7.04, 7.88], [4.04, 10.59, 10.25], [7.7, 4.72, 8.35], [0.75, 10.92, 4.47], [12.04, 12.85, 8.82], [1.86, 8.91, 9.54], [10.82, 8.86, 9.34], [3.09, 1.37, 6.41], [2.6, 8.08, 13.96], [10.83, 13.96, 1.01], [0.87, 10.34, 0.57], [2.89, 4.68, 6.3], [0.01, 0.62, 12.33], [13.69, 0.05, 1.7], [0.27, 10.6, 11.85], [3.19, 2.0, 9.29], [1.68, 11.16, 7.13], [7.06, 10.52, 7.31], [6.72, 10.89, 4.48], [6.3, 11.91, 12.94], [3.9, 11.75, 3.85], [2.29, 6.77, 11.44], [1.47, 4.14, 2.94]], "Se": [[7.21, 2.83, 5.49], [10.86, 5.48, 6.75], [10.11, 4.85, 3.15], [7.99, 13.82, 3.53], [6.52, 2.93, 1.87], [4.63, 1.34, 12.52], [5.33, 4.54, 9.14], [6.72, 11.18, 1.31], [3.54, 8.6, 5.72], [0.98, 3.62, 8.96], [8.8, 14.01, 7.25], [7.19, 3.91, 12.42], [8.04, 7.17, 9.31], [7.17, 6.99, 5.62], [10.13, 9.14, 6.25], [4.35, 5.01, 4.16], [10.44, 5.75, 11.28], [13.33, 6.09, 0.03], [11.82, 8.56, 3.38], [13.92, 7.78, 6.91], [8.99, 12.59, 10.72], [8.57, 7.9, 2.08], [4.77, 7.9, 2.35], [1.5, 3.61, 12.99], [9.71, 10.56, 13.53], [11.73, 1.75, 8.77], [11.44, 12.34, 4.98], [4.46, 4.85, 0.23], [6.35, 8.13, 12.96], [7.78, 0.29, 13.87], [2.94, 1.58, 1.92], [5.69, 14.01, 9.55], [12.85, 10.33, 8.39], [10.2, 2.02, 11.85], [0.31, 6.45, 3.34], [10.91, 1.44, 4.9]]}}, "density": {"method": "The volume that VASP's r²SCAN+rVV10 gave after the learned potential's quench.", "known_error": "It was about 4% under the measured density in 32 chalcogenide glasses and films.", "g_per_cm3": 5.24}, "thermal_conductivity": {"method": "Calculated by the harmonic theory of Allen and Feldman, in r²SCAN+rVV10 without spin, by our plane-wave PAW DFT code. That relaxed the cell's atoms again at its volume, to 0.003 eV/Å, and found its force constants by perturbation theory, at 300 eV and Γ. They were interpolated to 4×4×4 wavevectors. The long-ranged forces of the Born charges are left out in this cell, where the filled and empty levels at that k-point, which may be a defect's, lie within 0.5 eV, and the levels there are smeared by 0.05 eV. A mode's diffusivity sums its couplings to the others by the heat flux, and we gave that sum's delta function a Gaussian's standard deviation of 0.39 meV, which is four spacings of the lower half of the modes. The modes have Bose–Einstein statistics, and the structure is frozen at every temperature. Anharmonicity, the long free paths of sound waves, any electrons' heat and a film's interfaces are left out.", "known_error": "It usually reads low, and it failed its check on changes. For about 35 chalcogenide glasses and films at room temperature, it gave a median of about 0.75 of the measured value, and 0.6 to 1.15 for eight in ten. Most bulk selenides read about 0.7, as did Ge₂Sb₂Te₅, the best-measured film, while one laboratory's films and two Te-rich glasses mostly read high. It followed the changes among bulk Ge–Ga–Se glasses, but among like tellurides it did worse than assuming none. Other temperatures are unchecked, and many such glasses soften or crystallise below 600 K.", "at_300_k_w_per_m_k": 0.188, "along_x_y_and_z_at_300_k_w_per_m_k": [0.192, 0.183, 0.188], "by_temperature_w_per_m_k": {"100 K": 0.17, "150 K": 0.18, "200 K": 0.185, "250 K": 0.187, "300 K": 0.188, "400 K": 0.189, "500 K": 0.189, "600 K": 0.19}}, "run_times": ["r²SCAN+rVV10 relaxation, perturbation theory and Allen–Feldman sums in our DFT code (103 atoms): 878 s on 16 vCPUs (AMD EPYC)."]}